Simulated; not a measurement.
{"formula": "CdTe", "space_group": "I4/m", "property": "refractive index and optical absorption", "method": {"name": "r²SCAN+rVV10 by independent particles, moved to HSE06's gap, without excitons, local fields, phonons or spin–orbit coupling", "program": "dft", "known_error": "In our tests on 54 crystals with direct gaps over 1.2 eV, it missed the refractive index measured below the gap by 3% on average, while Abbe numbers were about a quarter too high, and absorption near the edge was often only half the measured."}, "notes": ["If p, d or f levels of Te form a band edge, spin–orbit coupling mixes them, which can shrink the spread between polarisations.", "The onsets share the error of HSE06's gap. In our tests on 150 semiconductors to which it gave 1 to 4 eV, HSE06 missed the measured gap by 0.3 eV on average, and was up to about 1 eV too narrow in ionic ones.", "The remaining notes are on the crystal's structure and ground state.", "The gap in r²SCAN+rVV10 is typically 20 to 30% too narrow, by our tests.", "With spin–orbit coupling a gap in r²SCAN+rVV10 is usually too narrow, so it needn't be nearer the real one than the gap without."], "caution": "Some of these results are doubtful; see the notes after them.", "values": {"refractive_index_at_long_wavelengths": 2.51, "electronic_permittivity": 6.29, "refractive_index_at_589_nm": 2.92, "refractive_index_at_589_nm_by_polarisation": {"across c": 2.98, "along c": 2.79}, "birefringence_at_long_wavelengths": 0.004, "birefringence_at_589_nm": 0.187, "abbe_number": null, "onset_of_direct_absorption_at_1_per_μm_eV": 1.8, "onset_above_band_gap_eV": 0.16, "onset_of_direct_absorption_at_10_per_μm_eV": 2.79, "direct_absorption_at_589_nm_per_μm": 2.8, "efficiency_of_an_ideal_solar_cell_0.5_μm_thick_by_direct_absorption_percent": 24.6}, "measured": ["Measured on CdTe (F-43m): electronic permittivity 7.21.", "Measured on CdTe (sphalerite, F-43m): electronic permittivity 7.21.", "Measured on CdTe (F-43m): refractive index 2.67 (at 2000 nm).", "Measured on CdTe (F-43m): refractive index 2.7 (mid-IR optics).", "Measured on CdTe (F-43m): refractive index 2.75 (at 1400 nm).", "Measured on CdTe (F-43m): refractive index 2.67 (infrared).", "Measured on CdTe (F-43m): refractive index 2.69 (at 5000 nm).", "Measured on CdTe (zincblende, F-43m): refractive index 2.84 (single crystal, at 1000 nm).", "Measured on CdTe (F-43m): refractive index 2.6724 (at 10000 nm, 300 K)."], "structure": {"cell": {"a": 11.966, "c": 4.562}, "sites": [["Cd", "8h", 0.1246, 0.3067, 0], ["Te", "8h", 0.1043, 0.7297, 0]], "relaxed_in": "r²SCAN+rVV10", "starting_structure": "a calculated one from the Alexandria database"}, "ground_state": {"method": "r²SCAN+rVV10", "program": "dft", "energy_above_hull_meV_per_atom": 138, "magnetic_order": "none"}, "notes_on_the_results": {"notes": ["Every transition is moved up by 0.37 eV, which makes the least direct gap 1.64 eV, as in HSE06. That is also its band gap.", "The transition across r²SCAN+rVV10's least direct gap, at Γ, is allowed: its Kane energy 2|p|²/m is 2.55 eV, as a mean over polarisations (0.00 across c and 7.6 along c).", "Some polarisation reaches 1 per μm at 1.66 eV, and at 2.08 eV all of them do, a spread of 0.42 eV. By axis, it is first reached at 2.08 eV across c and 1.66 eV along c.", "Up to 9 eV, the mean ε₂, smoothed by 0.1 eV, has peaks of 11 at 4.1 eV and 7.4 at 5.9 eV.", "Light of 589 nm lies above the direct gap, so the index there is the real part of a complex one, which we haven't tested and which can change fast with the wavelength. The mean index rises by 0.1673 from 656 to 486 nm, for an Abbe number of 11.5, which doesn't count, since the crystal absorbs at or near those wavelengths.", "Sunlight (AM1.5G) offers 24.4 mA/cm² above the band gap of 1.64 eV, of which a film 500 nm thick on a mirror, with no reflection at its front, absorbs 20.0. With only the radiative loss of a perfect absorber with that gap, a film's efficiency would be 24.6%.", "Spin–orbit coupling, which is left out, narrows the least direct gap by 0.19 eV, and may move the onsets by as much. The absorption at 589 nm could then be much stronger.", "The remaining notes are on the crystal's structure and ground state.", "The crystal lies 138 meV per atom above another structure of this formula, a measured one (COD 9008840) in space group F-43m."]}, "run_times": {"this_property": ["HSE06 single point with band energies (8 atoms, 81 k-points, bands at 2 k-points): 29 s on 16 vCPUs (AMD EPYC).", "r²SCAN+rVV10 single point with independent-particle optics (8 atoms, 48 k-points, 12-point k-mesh for the optics, 127 bands, k·p interpolation between the k-points): 52 s on 4 vCPUs (AMD EPYC).", "r²SCAN+rVV10 single point with independent-particle optics (8 atoms, 48 k-points, 1 k-point for the optics, 15 empty bands): 26 s on 4 vCPUs (AMD EPYC).", "Together these used 13 vCPU-minutes."]}}